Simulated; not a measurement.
{"material": "amorphous SiO₂/largely crystalline HfO₂ with an oxide layer of 75% Sn and 25% Tm", "family": "dipole layers between amorphous silica and largely crystalline hafnia", "design": {"dopant": "Sn", "codopant": "Tm", "share": 25}, "added_cations_1e14_per_cm2": {"Sn": 5.44, "Tm": 1.81}, "method": "Learned potentials made this structure. NEP89 quenched the two films, and PET-MAD relaxed them, and then, with every mass set to 25 u, melted the middle of the stack at 5000 K, held it at 3200 K for 4.5 ps, cooled it to 1400 K in 9 ps and then to 100 K, and relaxed it. r²SCAN in our DFT code at 500 eV (PAW, Γ point, dipole correction) then relaxed it for up to 12 steps, towards 0.12 eV/Å. Atoms tagged 0 stayed where the potentials put them, and those tagged 2 moved as one body. The undoped stacks' and crystalline oxides' values were calculated beforehand in our DFT code, with the same PAW files. A threshold shift is the vacuum step of a blank, which is the same stack with a layer of HfO₂, less this stack's. The learned potential is poor for open 4f shells, so it melted Lu in place of Tm, and only the DFT relaxation tells the two apart. There Tm is trivalent, with its 4f electrons held in the core, so their levels are left out of the gap.", "check_against_measurements": "This method missed its check: for six elements, differences between mean shifts were 0.32 V off, where 0.25 was allowed and predicting no change gives 0.44. That supports a large change's direction, and not its size. The other quantities are unchecked. No measured shift was compared for Sn. No measured shift was compared for Tm.", "limits": "There is no silicon channel, gate metal or fixed charge, and the layer was put at the interface by hand. The potentials have no explicit long-range electrostatics. PET-MAD's energies favour large dipoles more than r²SCAN's do, so it probably exaggerates differences between layers. The slab's free faces can set its gap. The melt's height is fixed by an assumed volume for each oxide, which the added thickness mostly repeats.", "note": "This is one small glass. Its step scatters from glass to glass by 0.6 to 1.2 V, depending on the layer, so only the mean of many is a prediction. A state's shares are as our DFT code divides it among the atoms, and another division would give other shares.", "caution": "Some of these results are doubtful; see the notes after them.", "zero_of_the_shifts": "The blank only adds HfO₂ to HfO₂, which should shift nothing, yet its vacuum step lies 0.26 ± 0.05 V from that of the stack with no layer, for an unknown cause. So the zero of these shifts is unsure by about that much, and those from the blank were mostly more negative than the measured ones. This layer's mean shift is negative from the blank and positive from the stack with no layer, so the calculation doesn't show which way it moves a threshold.", "threshold_shift_of_all_cells_V": {"mean": -0.07, "standard_error": 0.075, "cells": 117, "mean_from_the_stack_with_no_layer": 0.19}, "r2SCAN": {"vacuum_step_hafnia_less_silica_eV": -3.933, "slab_gap_eV": 1.115, "highest_filled_state_shares": {"O": 0.96, "Si": 0.03, "Hf": 0.0, "Sn": 0.0, "Tm": 0.01}, "lowest_empty_state_shares": {"O": 0.56, "Si": 0.01, "Hf": 0.07, "Sn": 0.36, "Tm": 0.0}, "threshold_shift_V": 3.185, "largest_force_left_eV_per_angstrom": 0.739, "dopants": {"Sn": {"effective_coordination_number": 4.99, "oxygen_bond_angstrom": 2.049, "share_of_its_oxygens_on_Si": 0.29, "share_of_its_oxygens_on_Hf": 0.62}, "Tm": {"effective_coordination_number": 4.17, "oxygen_bond_angstrom": 2.136, "share_of_its_oxygens_on_Si": 1.0, "share_of_its_oxygens_on_Hf": 0.0}}, "Si_O_Si_bridges": 40, "oxygens_on_one_Si": 16, "O_O_bonds": 0}, "structure_from_the_learned_potentials": {"cell_angstrom": [10.5, 10.5, 29.0], "elements": "O Si Si O Si Si O O O O O O O O Si Si O Si O O Si O Si O O O O O O O O O Si Si Si Si O Si O O O O O O O O O Si Si Si O O Si O Si Si Si O O Si O Si O O O O O O O O Si O O O O Hf O Hf Hf O O Hf O O Hf O O O O O O O O O Hf O O O O Hf Hf O Hf Hf Hf O O Hf O Hf O O Hf Hf Hf O Hf O Hf Hf O Hf O O O O O O O O O O O O Hf O O Hf O O Hf Hf O O O Sn Tm O O O O O Sn Sn O O Sn O Sn Tm O O O O O Sn O", "tags": "00111101010010011110101010000111100000111001111110000100010111100000100121211221211121122222111212121221122221222221121211111112212111122221121211111111111111111111111", "positions_angstrom": [[3.792, 8.636, 7.52], [7.759, 6.128, 5.787], [9.792, 1.17, 9.309], [7.763, 8.855, 10.872], [10.46, 8.758, 8.785], [0.777, 8.276, 11.592], [2.529, 9.743, 5.591], [4.152, 5.053, 9.706], [0.84, 8.974, 7.394], [9.596, 7.375, 8.784], [9.82, 1.981, 7.923], [0.315, 0.647, 5.903], [3.17, 0.788, 10.409], [5.934, 2.507, 5.497], [5.158, 8.145, 8.261], [5.316, 0.024, 13.403], [9.407, 3.599, 18.47], [3.105, 1.448, 8.91], [3.974, 0.834, 12.979], [5.305, 6.587, 7.879], [3.069, 1.586, 11.87], [7.894, 6.068, 7.398], [5.848, 6.229, 13.744], [7.062, 10.428, 5.451], [6.49, 3.006, 9.535], [6.581, 5.103, 5.339], [7.075, 1.338, 7.649], [5.059, 8.904, 5.214], [7.426, 7.683, 5.378], [5.265, 8.494, 9.819], [6.314, 4.628, 14.222], [6.293, 0.423, 10.048], [7.902, 3.498, 10.199], [0.003, 4.905, 5.926], [1.467, 10.311, 6.676], [2.9, 5.617, 5.72], [6.392, 8.9, 7.519], [5.436, 4.038, 5.804], [3.786, 3.026, 11.506], [4.68, 6.187, 12.642], [6.44, 1.17, 13.635], [0.161, 3.307, 5.773], [8.515, 2.015, 5.6], [4.269, 4.343, 16.587], [0.119, 9.574, 12.301], [8.732, 2.056, 10.277], [2.668, 3.014, 9.14], [7.91, 1.143, 14.345], [6.094, 1.543, 8.912], [7.073, 1.446, 6.03], [10.377, 5.223, 7.525], [4.625, 1.343, 8.228], [3.629, 8.592, 5.884], [8.683, 4.72, 9.428], [6.535, 8.962, 5.88], [9.963, 1.967, 6.303], [4.356, 5.309, 8.144], [0.513, 1.191, 10.298], [9.2, 5.596, 5.205], [3.108, 3.987, 10.38], [5.695, 9.5, 12.217], [6.299, 9.43, 10.704], [7.27, 6.775, 13.237], [1.372, 5.433, 5.252], [4.016, 4.548, 5.133], [2.956, 5.472, 7.346], [5.168, 4.098, 7.42], [2.117, 0.875, 7.749], [8.688, 10.361, 13.746], [3.246, 7.139, 5.312], [9.157, 5.873, 8.378], [7.737, 6.375, 19.816], [4.322, 7.444, 23.867], [2.4, 5.409, 14.434], [0.824, 10.258, 23.822], [6.124, 10.327, 19.722], [4.306, 9.11, 20.21], [0.824, 3.638, 22.332], [4.324, 8.89, 22.345], [7.981, 4.107, 16.297], [6.076, 5.053, 21.85], [9.476, 5.085, 19.794], [4.566, 1.513, 16.483], [7.772, 3.929, 20.322], [4.323, 3.637, 22.334], [5.31, 6.663, 15.222], [2.635, 8.95, 18.229], [6.075, 10.303, 21.86], [0.823, 5.004, 23.807], [7.821, 10.258, 23.822], [7.826, 5.005, 23.807], [2.574, 5.052, 21.851], [0.786, 1.145, 19.999], [9.561, 8.839, 18.181], [2.54, 0.006, 19.616], [7.821, 2.2, 23.863], [7.899, 6.704, 16.441], [7.821, 7.445, 23.866], [2.388, 1.342, 18.077], [6.072, 6.3, 23.437], [4.356, 7.745, 18.636], [4.321, 2.198, 23.865], [0.824, 8.892, 22.347], [0.852, 7.686, 18.334], [0.771, 2.59, 18.498], [2.574, 2.523, 22.05], [9.574, 7.777, 22.056], [7.823, 8.891, 22.346], [9.572, 10.304, 21.866], [6.092, 4.967, 19.734], [6.072, 7.777, 22.054], [2.572, 10.304, 21.863], [9.572, 6.298, 23.437], [9.572, 1.056, 23.446], [2.573, 6.3, 23.437], [7.753, 1.287, 15.944], [7.844, 7.609, 18.241], [0.823, 2.2, 23.862], [9.601, 10.418, 19.538], [6.072, 1.052, 23.444], [0.84, 6.767, 16.45], [2.732, 6.045, 12.66], [9.642, 5.359, 14.266], [4.52, 1.056, 19.447], [0.813, 3.88, 20.199], [2.518, 3.833, 18.281], [9.838, 1.206, 17.92], [9.572, 2.525, 22.052], [4.327, 10.256, 23.819], [4.343, 6.405, 20.092], [4.324, 5.004, 23.808], [0.95, 6.398, 19.856], [2.055, 4.896, 11.181], [9.625, 6.299, 18.188], [2.638, 5.207, 19.772], [9.574, 5.052, 21.85], [6.071, 2.524, 22.051], [7.822, 3.639, 22.333], [2.574, 7.778, 22.055], [4.345, 3.85, 20.158], [4.212, 2.597, 18.012], [2.573, 1.055, 23.445], [7.588, 1.035, 19.08], [0.823, 7.444, 23.866], [4.922, 9.744, 14.75], [9.65, 5.487, 16.245], [8.621, 8.361, 12.672], [2.84, 6.425, 17.996], [2.199, 7.861, 12.243], [7.655, 4.073, 11.664], [7.887, 9.216, 20.221], [5.866, 6.256, 18.06], [8.026, 2.378, 17.572], [8.175, 4.356, 13.502], [10.166, 7.153, 11.904], [1.005, 8.593, 9.999], [3.317, 0.215, 15.572], [0.817, 9.153, 20.075], [6.153, 5.174, 16.315], [10.286, 1.116, 12.286], [1.678, 1.782, 12.629], [6.093, 8.861, 18.274], [8.793, 2.413, 13.68], [0.656, 4.077, 16.623], [6.215, 3.467, 18.156], [2.366, 5.185, 16.363], [9.502, 10.09, 8.916]]}, "structure_after_r2SCAN": {"cell_angstrom": [10.5, 10.5, 29.0], "elements": "O Si Si O Si Si O O O O O O O O Si Si O Si O O Si O Si O O O O O O O O O Si Si Si Si O Si O O O O O O O O O Si Si Si O O Si O Si Si Si O O Si O Si O O O O O O O O Si O O O O Hf O Hf Hf O O Hf O O Hf O O O O O O O O O Hf O O O O Hf Hf O Hf Hf Hf O O Hf O Hf O O Hf Hf Hf O Hf O Hf Hf O Hf O O O O O O O O O O O O Hf O O Hf O O Hf Hf O O O Sn Tm O O O O O Sn Sn O O Sn O Sn Tm O O O O O Sn O", "tags": "00111101010010011110101010000111100000111001111110000100010111100000100121211221211121122222111212121221122221222221121211111112212111122221121211111111111111111111111", "positions_angstrom": [[3.792, 8.636, 7.52], [7.759, 6.128, 5.787], [9.81, 1.137, 9.275], [7.67, 8.872, 10.964], [10.478, 8.739, 8.774], [0.869, 8.25, 11.55], [2.529, 9.743, 5.591], [4.182, 5.063, 9.717], [0.84, 8.974, 7.394], [9.599, 7.365, 8.828], [9.82, 1.981, 7.923], [0.315, 0.647, 5.903], [3.161, 0.882, 10.428], [5.934, 2.507, 5.497], [5.158, 8.145, 8.261], [5.108, 0.041, 13.386], [9.814, 3.474, 18.273], [3.106, 1.463, 8.882], [3.963, 1.052, 12.976], [5.305, 6.587, 7.879], [3.006, 1.711, 11.85], [7.894, 6.068, 7.398], [6.0, 6.113, 13.642], [7.062, 10.428, 5.451], [6.49, 2.983, 9.529], [6.581, 5.103, 5.339], [7.075, 1.338, 7.649], [5.059, 8.904, 5.214], [7.426, 7.683, 5.378], [5.229, 8.489, 9.835], [6.445, 4.496, 14.185], [6.248, 0.436, 10.099], [7.919, 3.458, 10.129], [0.003, 4.905, 5.926], [1.467, 10.311, 6.676], [2.9, 5.617, 5.72], [6.392, 8.9, 7.519], [5.436, 4.038, 5.804], [3.684, 3.17, 11.506], [4.873, 6.176, 12.531], [6.342, 0.928, 13.965], [0.161, 3.307, 5.773], [8.515, 2.015, 5.6], [4.634, 4.279, 16.566], [0.172, 9.528, 12.269], [8.759, 2.028, 10.266], [2.647, 3.032, 9.085], [7.924, 1.006, 14.338], [6.09, 1.522, 8.902], [7.073, 1.446, 6.03], [10.377, 5.223, 7.525], [4.625, 1.343, 8.228], [3.629, 8.592, 5.884], [8.695, 4.706, 9.431], [6.535, 8.962, 5.88], [9.963, 1.967, 6.303], [4.356, 5.309, 8.144], [0.531, 1.126, 10.272], [9.2, 5.596, 5.205], [3.047, 4.038, 10.283], [5.531, 9.495, 12.258], [6.209, 9.44, 10.734], [7.512, 6.523, 13.232], [1.372, 5.433, 5.252], [4.016, 4.548, 5.133], [2.956, 5.472, 7.346], [5.168, 4.098, 7.42], [2.117, 0.875, 7.749], [8.689, 10.246, 13.742], [3.246, 7.139, 5.312], [9.157, 5.873, 8.378], [8.174, 6.296, 19.626], [4.74, 7.299, 23.678], [2.667, 5.208, 14.192], [1.242, 10.114, 23.633], [6.508, 10.236, 19.554], [4.672, 8.946, 19.998], [1.242, 3.494, 22.143], [4.742, 8.745, 22.156], [8.323, 4.032, 16.205], [6.494, 4.909, 21.661], [9.896, 4.969, 19.619], [5.324, 1.251, 16.774], [8.203, 3.829, 20.133], [4.741, 3.493, 22.145], [5.526, 6.607, 15.153], [3.344, 9.032, 17.704], [6.494, 10.158, 21.671], [1.241, 4.859, 23.618], [8.239, 10.113, 23.632], [8.244, 4.86, 23.618], [2.992, 4.907, 21.662], [1.299, 1.042, 19.746], [9.946, 8.732, 18.015], [2.948, -0.108, 19.483], [8.239, 2.055, 23.674], [8.284, 6.632, 16.253], [8.239, 7.3, 23.676], [2.655, 1.029, 17.531], [6.491, 6.155, 23.248], [4.802, 7.582, 18.445], [4.74, 2.053, 23.676], [1.242, 8.747, 22.158], [1.153, 7.476, 18.115], [1.132, 2.515, 18.238], [2.992, 2.379, 21.861], [9.992, 7.632, 21.866], [8.242, 8.746, 22.157], [9.99, 10.159, 21.676], [6.546, 4.911, 19.604], [6.491, 7.632, 21.865], [2.991, 10.16, 21.674], [9.991, 6.154, 23.248], [9.99, 0.912, 23.257], [2.991, 6.155, 23.248], [8.006, 1.107, 15.964], [8.224, 7.531, 18.04], [1.242, 2.055, 23.672], [9.993, 10.308, 19.337], [6.491, 0.908, 23.255], [1.211, 6.687, 16.208], [2.904, 6.064, 12.443], [9.955, 5.042, 14.097], [4.77, 0.948, 19.387], [1.177, 3.751, 20.0], [2.948, 3.54, 18.272], [10.199, 1.073, 17.767], [9.99, 2.38, 21.862], [4.746, 10.111, 23.63], [4.732, 6.25, 19.907], [4.742, 4.859, 23.618], [1.31, 6.248, 19.677], [2.011, 5.039, 11.016], [10.026, 6.191, 17.976], [3.012, 5.064, 19.614], [9.992, 4.907, 21.66], [6.49, 2.38, 21.862], [8.24, 3.494, 22.143], [2.992, 7.633, 21.866], [4.809, 3.712, 19.959], [4.748, 2.644, 18.049], [2.991, 0.91, 23.256], [7.968, 0.974, 18.987], [1.242, 7.3, 23.677], [4.434, 9.643, 14.677], [10.021, 5.362, 16.016], [8.713, 8.312, 12.618], [3.16, 6.354, 17.856], [2.305, 7.887, 12.245], [7.63, 4.003, 11.617], [8.271, 9.122, 20.013], [6.3, 6.191, 17.912], [8.389, 2.293, 17.435], [8.297, 4.316, 13.355], [10.291, 7.104, 11.898], [1.062, 8.572, 9.97], [3.901, 0.014, 16.325], [1.365, 8.995, 19.733], [6.536, 5.143, 16.15], [10.297, 1.066, 12.227], [1.619, 1.918, 12.612], [6.485, 8.786, 18.09], [8.688, 2.309, 13.634], [1.131, 4.042, 16.571], [6.641, 3.417, 18.061], [2.786, 5.173, 16.093], [9.496, 10.056, 8.935]]}, "notes_on_the_results": {"known_limit": "Where our DFT code holds a lanthanide's 4f shell in the core, it uses pslibrary's PAW files with an added f projector. That projector was set by agreement with VASP, so a repeat in VASP isn't wholly independent. "}, "run_times": ["melt and quench of 2 cells with the learned potential PET-MAD, 64 runs (167 atoms): 2,134 to 5,450 s each on 4 vCPUs (AMD EPYC, Intel Xeon).", "r²SCAN relaxation in our DFT code, 127 runs (167 atoms): 148 to 1,973 s each on 16 vCPUs (AMD EPYC, Intel Xeon).", "HSE06 single point in our DFT code, 4 runs (167 atoms): 492 to 807 s each on 16 vCPUs (AMD EPYC)."]}